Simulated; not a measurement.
{"step": "SiHCl2* → SiCl2* + H*", "face": "PtSi(011)", "about": "Part of a network of reactions for the thermal atomic layer deposition of PtSi on itself. The slab was cut from the crystal at rev-vdW-DF2's lattice (a = 5.657, b = 3.626, c = 5.967 Å), and is 8.2 Å thick, with its lowest 50% of atoms held and Si outermost. In rev-vdW-DF2 it had the lowest surface energy of 37 endings of 9 low-index faces that aren't polar, each in its smallest cell, at chemical potentials midway between those of the film's equilibria with its two neighbouring solids. In rev-vdW-DF2's tests of this slab with Cl, CO and an adatom, a finer k-mesh than the energies' moved an energy of adsorption by up to 0.02 eV (1.4%), and more held layers by 0.11 eV (9.7%), where the percentages are of those energies' mean size.", "method": "Plane-wave PAW DFT in our DFT code. rev-vdW-DF2 made the structures and vibrations, from starts that learned potentials proposed, and r²SCAN+rVV10, optB88-vdW and RPBE are single points on those structures. optB88-vdW is close kin to rev-vdW-DF2, so their agreement shows little, and RPBE has no dispersion, so it binds large fragments too weakly. A star marks what is adsorbed. Each fragment is alone in its cell on a clean face, where a film that grows is crowded and rough. Energies are electronic, with no zero-point energy unless they say so. The slab is Pt48Si48, with its lowest 48 atoms held, in a cell of 1.58 nm² by 25 Å, with a dipole correction. Its k-mesh is 2×2 shifted for structures and 2×2 shifted for energies, which are extrapolated from a Gaussian smearing of 0.2 eV. Each energy had a search for lower electronic states. rev-vdW-DF2's also tested for a magnet, and the other methods have spin only where it found one. Wavenumbers are with the slab held still, so by the reduced mass the stretch of a bond to one of its atoms is too low, by up to about half where that atom is much the lighter. Reactants and products are each at their lowest found, and apart, from runs that aren't among those timed here. Atoms count as bonded within 1.22 times the sum of their covalent radii plus 0.1 Å, and hollows of different stacking aren't told apart.", "search": "The learned potential PET-MAD began 18 scans and 40 guesses with the bonds half made, and refined the lowest, which it also tried at 24 other places. Another learned potential climbed from 32 copies of the lowest tops. DFT tried 3 of the lowest paths, and a lower one may exist. Moves between sites and conformers are taken to be faster than the step. One calculator jumped between all these structures, which is the likely cause of any warning on its trajectory's energy.", "known_errors": ["Against 15 barriers of small molecules on Ru, Rh, Ir and NiAl, derived from measurements (three are those of functionals that match molecular beams, one of them RPBE), the mean absolute error was 0.41 eV (46% of the mean size) in rev-vdW-DF2, 0.50 (55%) in r²SCAN+rVV10, 0.35 (39%) in optB88-vdW and 0.16 (18%) in RPBE. On average rev-vdW-DF2 put the 7 from the gas 0.56 eV (77%) too low, the 5 splittings on the surface 0.29 eV (31%) too low and the 3 recombinations 0.28 eV (22%) too high. In rev-vdW-DF2, 29 differences between them of over 0.2 eV (0.87 on average) were 58% off, and 86% had the right sign. So rev-vdW-DF2 missed our pass mark (0.2 eV and 25%, with differences under 50% off and 85% right in sign). RPBE met it. Trends between faces are barely tested. No measured case had a halogen, a precursor or a large ligand, or was on Mo or a silicide.", "A random 162 steps were searched again on PET-MAD alone, about three times as hard and from another seed. In rev-vdW-DF2 its top was over 0.1 eV lower (about 14% of a typical barrier) in 24, and that much higher in 11. Only 10 of the lower ones were converged saddles that lead to the products, and those were at most 0.5 eV lower.", "As a test of the program alone, VASP made r²SCAN+rVV10 single points on the same structures for 1099 steps of smaller fragments without spin. Its barriers differed from our DFT code's by a mean 0.004 eV (0.6% of their mean size), and by at most 0.03."], "outcome": "The top is a saddle that was converged on DFT's forces, with a negative curvature along its mode. DFT relaxations from its two sides gave the structures before and after it. Those could stop at 0.05 eV/Å, so either may be a shelf and no true minimum.", "top_above_the_reactants_eV": {"rev-vdW-DF2": 0.51, "r²SCAN+rVV10": 0.63, "optB88-vdW": 0.58, "RPBE": 0.78, "range": "0.27 eV, 43% of their mean size (0.12 eV without RPBE)"}, "reaction_energy_eV": {"rev-vdW-DF2": -0.33, "r²SCAN+rVV10": -0.32, "optB88-vdW": -0.27, "RPBE": -0.15, "range": "0.18 eV, 67% of their mean size (0.06 eV without RPBE)", "signs": "agree"}, "rates": {"about": "By transition-state theory, at kT/h over the highest in free energy of the top and the two sides, with no tunnelling, diffusion or count of equivalent paths. Where two fragments meet, a constant is per site, and is to be multiplied by both coverages. The adsorbate's atoms vibrate harmonically on a rigid slab, with imaginary modes and those under 50 cm⁻¹ raised to that, which understates the entropy of what is loosely bound.", "°C": [200, 300, 400], "forward": {"rev-vdW-DF2_zero_point_change_to_the_top_eV": -0.07, "rev-vdW-DF2_prefactor_over_the_top_at_300_°C_per_s": "3.5e+12", "log10_rate_constant_per_s": {"rev-vdW-DF2": [7.8, 8.7, 9.3], "r²SCAN+rVV10": [6.5, 7.6, 8.4], "optB88-vdW": [7.0, 8.0, 8.7], "RPBE": [4.9, 6.3, 7.3], "range": [2.9, 2.4, 2.0], "range_without_RPBE": [1.3, 1.1, 0.9]}}, "backward": {"rev-vdW-DF2_zero_point_change_to_the_top_eV": -0.05, "rev-vdW-DF2_prefactor_over_the_top_at_300_°C_per_s": "7.9e+12", "log10_rate_constant_per_s": {"rev-vdW-DF2": [4.4, 5.9, 7.0], "r²SCAN+rVV10": [3.3, 5.0, 6.2], "optB88-vdW": [4.3, 5.8, 6.9], "RPBE": [3.5, 5.2, 6.4], "range": [1.1, 0.9, 0.8], "range_without_RPBE": [1.1, 0.9, 0.8]}}}, "in_rev-vdW-DF2": {"apart": {"SiHCl2*": "Si to 1 Si", "SiCl2*": "Si to 2 Pt and 1 Si", "H*": "H to 1 Si"}, "along_the_path": {"before": {"eV_against_the_top_on_the_structures_mesh": -0.13, "parting_Si2–H3_Å": 1.5, "bonded": "Si to 1 Pt"}, "top": {"eV_against_the_top_on_the_structures_mesh": 0.0, "parting_Si2–H3_Å": 2.0, "bonded": "Si to 1 Pt; H to 1 Si"}, "after": {"eV_against_the_top_on_the_structures_mesh": -0.45, "parting_Si2–H3_Å": 3.17, "bonded": "Si to 2 Pt; H to 1 Si"}}, "at_the_top": {"bonds_to_the_slab_Å": {"Si2–Pt(s)": [2.37], "H3–Si(s)": [1.57]}, "own_bonds_Å": {"Cl1–Si2": 2.09, "Si2–Cl4": 2.07}, "bader_charge_e": -0.22, "bader_charges_e": {"Cl1": -0.71, "Si2": 1.82, "H3": -0.61, "Cl4": -0.72}, "work_function_eV": {"clean": 5.07, "with_it": 5.11}, "d_band_centre_of_the_bonded_atoms_when_clean_eV": -3.52, "largest_move_of_a_slab_atom_Å": 0.27, "wavenumbers_cm-1": "161i 37 61 89 106 138 200 326 481 515 651 1705", "structure_Å": "Cl1 0.00 0.00 2.60; Si2 1.24 1.02 1.26; H3 2.24 -0.71 1.25; Cl4 2.58 2.01 2.49; Pt(s) 0.27 1.93 -0.70; Si(s) 2.75 -1.24 -0.14"}}, "run_times": ["a search for a fragment's poses with the learned potential PET-MAD (100 atoms): 444 s on 16 vCPUs (AMD EPYC).", "a search for a step's saddles with the learned potential PET-MAD (100 atoms): 1,038 s on 16 vCPUs (AMD EPYC).", "rev-vdW-DF2 search for a saddle and its ends in our DFT code, with the learned potential PET-MAD choosing the steps, 2 runs (100 atoms): 165 to 823 s each on 16 vCPUs (AMD EPYC).", "rev-vdW-DF2 relaxation of a slab in our DFT code (96 atoms): 43 s on 16 vCPUs (AMD EPYC).", "rev-vdW-DF2 single point on a slab in our DFT code, with a search for lower electronic states, 3 runs (96 to 100 atoms): 25 to 301 s each on 16 vCPUs (AMD EPYC).", "r²SCAN+rVV10 single point on a slab in our DFT code, with a search for lower electronic states, 2 runs (96 to 100 atoms): 137 to 525 s each on 16 vCPUs (AMD EPYC, Intel Xeon).", "optB88-vdW single point on a slab in our DFT code, with a search for lower electronic states, 2 runs (96 to 100 atoms): 42 to 94 s each on 16 vCPUs (AMD EPYC).", "RPBE single point on a slab in our DFT code, with a search for lower electronic states, 2 runs (96 to 100 atoms): 25 to 34 s each on 16 vCPUs (AMD EPYC).", "searches for saddles and their ends with a learned potential, and not DFT (100 atoms): 11 s on one shared H100.", "rev-vdW-DF2 force constants of an adsorbate by finite differences in our DFT code (100 atoms): 431 s on 16 vCPUs (AMD EPYC)."]}